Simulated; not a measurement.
{"material": "Pt₃Sn on Si(111)", "family": "metallic compounds on silicon and germanium", "design": {"semiconductor": "Si", "face": "(111)", "contact": "Pt3Sn"}, "name": "Pt₃Sn on Si(111)", "semiconductor": "Si", "semiconductor_face": "(111)", "contact": "Pt3Sn", "contact_structure": "relaxed from COD 1523555", "contact_space_group": "Pm-3m", "spin": "none, so any magnetic order is left out", "terminating_element": null, "segregated_element": null, "method": "Periodic cells of alternating semiconductor and contact, each with two interfaces and its own orientation of the contact, which takes the strain. The learned potential PET-MAD chose each cell's endings and arrangement. Our DFT code then relaxed all but the semiconductor's middle in r²SCAN (PAW, 480 eV). A barrier joins r²SCAN's Fermi level to the bulk's HSE06 band edges through the electrostatic potential in that middle, with spin–orbit coupling in the valence edge. It and the interface energy are means of the cell's two interfaces. The interface energy is against the bulk semiconductor and the strained contact, whose strain energy is the learned potential's, at the chemical potentials given, which are in the middle of any range that is left free, and against the pure element for any added atoms. That with no reservoir has each cell at the potentials that favour it least, of those that the two crystals allow. A relaxation has settled once its forces are under 0.12 eV/Å and the next step promises under 0.03 eV, or once they are under 0.35 eV/Å and two steps have gained under 0.03 eV.", "check_against_measurements": {"summary": "This method failed its comparison with measurements on such contacts. Against published barriers of 12 compound contacts on Si and Ge, half of them sputtered nitrides and most with one reading, it was 0.30 eV off (root mean square). The difference between two contacts was 0.36 eV off, which is worse than the 0.26 eV of predicting none, and had the right sign in only 7 of 18 pairs that differ by 0.2 eV or more. Three of the nitrides, including the worst miss, had an amorphous layer at the interface, which the calculation lacks, but it fails without them too. SiGe and interface energies are unchecked. So these values are this method's, and aren't known to be a real contact's.", "properties": {}}, "notes": ["every interface is clean and at 0 K; the search lets the outer 3 to 4 Å of each crystal mix, which for a reactive metal can take up most or all of the contact, as that may be only 11 Å thick", "the search is short and can miss the lowest arrangement, and the barriers have no image lowering or band bending", "the k-mesh is shifted to leave out the zone's centre, so states at a band's very edge aren't sampled; a negative barrier means that the Fermi level lies in the band, and its size is rough", "VASP supplied the band edges' small steps from the k-mesh to the true extrema, and the spin–orbit shift"], "caution": "Some of these results are doubtful; see the notes after them.", "electron_barrier_eV": 0.69, "hole_barrier_eV": 0.43, "hse06_band_gap_eV": 1.12, "interface_energy_J_per_m2": -1.43, "interface_energy_with_no_reservoir_J_per_m2": -1.2, "values_are": "means over the cells", "cells_without_a_result": 0, "barrier_standard_error_eV": 0.14, "barrier_standard_error_is": "from the 0.14 eV by which such a contact's cells usually scatter", "chemical_potentials_against_the_elements_eV": {"Si": 0.0, "Pt": -0.28, "Sn": -0.85}, "cells": [{"contact_face": "(110)", "contact_strains_percent": [4.5, -6.4], "area_angstrom2": 89.7, "formula": "Pt57Si110Sn16", "electron_barrier_eV": 0.69, "hole_barrier_eV": 0.43, "interface_energy_J_per_m2": -1.43, "rough_electron_barriers_at_the_semiconductors_upper_and_lower_faces_from_the_field_in_its_middle_eV": [0.63, 0.75], "depth_of_the_deepest_atom_whose_bonding_differs_from_the_bulks_angstrom": 3.9, "k_mesh": [4, 2, 1], "largest_force_eV_per_angstrom": 0.081, "relaxation_settled": true, "thickest_mixed_layer_angstrom": 4.8, "contact_atoms": 73, "contact_atoms_over_3.6_angstrom_from_the_semiconductors": 23, "structure_from_the_learned_potential": {"lattice_angstrom": [[0.0, 6.662, 0.0], [-13.463, -3.331, 0.0], [6.715, 1.633, 37.679]], "species": ["Sn", "Pt", "Pt", "Pt", "Pt", "Pt", "Pt", "Si", "Sn", "Sn", "Si", "Si", "Si", "Pt", "Sn", "Si", "Pt", "Pt", "Pt", "Pt", "Pt", "Pt", "Si", "Pt", "Si", "Si", "Si", "Si", "Si", "Pt", "Pt", "Pt", "Si", "Pt", "Pt", "Si", "Pt", "Pt", "Si", "Si", "Si", "Si", "Si", "Si", "Si", "Si", "Si", "Si", "Si", "Si", "Si", "Si", "Si", "Si", "Si", "Si", "Si", "Si", "Si", "Si", "Si", "Si", "Si", "Si", "Si", "Si", "Si", "Si", "Si", "Si", "Si", "Si", "Si", "Si", "Si", "Si", "Si", "Si", "Si", "Si", "Si", "Si", "Si", "Si", "Si", "Si", "Si", "Si", "Si", "Si", "Si", "Si", "Si", "Si", "Si", "Si", "Si", "Si", "Si", "Si", "Si", "Si", "Si", "Si", "Si", "Si", "Si", "Si", "Si", "Si", "Si", "Si", "Si", "Si", "Si", "Si", "Si", "Si", "Si", "Si", "Si", "Si", "Pt", "Si", "Pt", "Si", "Si", "Si", "Pt", "Si", "Si", "Pt", "Pt", "Si", "Si", "Pt", "Si", "Pt", "Pt", "Pt", "Pt", "Pt", "Si", "Si", "Pt", "Si", "Pt", "Si", "Pt", "Sn", "Sn", "Sn", "Pt", "Pt", "Sn", "Pt", "Pt", "Pt", "Pt", "Pt", "Pt", "Pt", "Pt", "Sn", "Sn", "Sn", "Sn", "Pt", "Pt", "Pt", "Pt", "Pt", "Pt", "Pt", "Pt", "Pt", "Pt", "Pt", "Pt", "Sn", "Sn", "Sn", "Sn"], "cartesian_positions_angstrom": [[-1.727, 0.029, -16.125], [-9.635, 3.592, -16.029], [-8.055, 1.378, -16.112], [-6.005, -0.54, -15.956], [-4.418, 3.809, -15.752], [-13.44, 1.304, -15.855], [-11.458, -0.864, -15.738], [-0.223, 2.314, -14.964], [-7.251, 4.013, -14.833], [-10.394, 1.341, -14.63], [-7.385, 0.298, -14.174], [-10.187, -1.887, -14.092], [-3.306, 2.849, -13.942], [-5.76, 1.988, -13.931], [-4.245, -0.389, -13.772], [-13.357, 2.407, -13.759], [-1.765, 0.772, -13.536], [-1.108, 3.71, -13.299], [-12.428, -2.087, -13.173], [-8.41, -1.15, -12.688], [-5.672, 4.39, -12.402], [-11.396, 1.995, -12.253], [-6.924, 2.39, -11.932], [-3.663, 1.814, -11.776], [-10.496, -2.477, -11.561], [-0.799, 2.194, -11.397], [-9.658, 0.472, -11.338], [-2.027, -0.254, -11.269], [-6.708, -0.687, -10.937], [-8.922, 2.608, -10.738], [-2.127, 3.948, -10.648], [-11.742, -0.564, -10.654], [-13.284, 1.262, -10.85], [-13.204, -3.056, -10.591], [-4.239, -0.724, -10.523], [-4.619, 3.523, -10.421], [-6.122, 1.408, -9.96], [-8.773, -1.4, -9.93], [-9.562, 3.323, -8.385], [-7.694, 0.09, -8.337], [-1.904, 3.375, -8.327], [-11.552, -0.033, -8.328], [-3.8, -0.094, -8.292], [-5.682, 3.301, -8.208], [-13.418, 3.351, -8.259], [-7.641, 4.455, -7.544], [-9.629, 1.129, -7.492], [-11.479, -2.233, -7.47], [-1.903, 1.125, -7.512], [-13.444, 1.116, -7.458], [-5.671, 1.055, -7.434], [-3.773, 4.408, -7.394], [-7.693, 4.442, -5.104], [-3.846, 4.442, -5.104], [-5.77, 1.11, -5.104], [0.0, 4.442, -5.104], [-1.923, 1.11, -5.104], [-9.616, 1.11, -5.104], [-11.539, -2.221, -5.104], [-5.77, -1.11, -4.318], [-1.923, 5.552, -4.318], [-3.846, 2.221, -4.318], [-11.539, 2.221, -4.318], [0.0, 2.221, -4.318], [-7.693, 2.221, -4.318], [-9.616, -1.11, -4.318], [-5.77, -1.11, -1.963], [-1.923, 5.552, -1.963], [-3.846, 2.221, -1.963], [-11.539, 2.221, -1.963], [0.0, 2.221, -1.963], [-7.693, 2.221, -1.963], [-9.616, -1.11, -1.963], [-3.846, 0.0, -1.178], [0.0, 6.662, -1.178], [-1.923, 3.331, -1.178], [-9.616, 3.331, -1.178], [-11.539, 0.0, -1.178], [-5.77, 3.331, -1.178], [-7.693, 0.0, -1.178], [-3.846, 0.0, 1.178], [0.0, 6.662, 1.178], [-1.923, 3.331, 1.178], [-9.616, 3.331, 1.178], [-11.539, 0.0, 1.178], [-5.77, 3.331, 1.178], [-7.693, 0.0, 1.178], [-1.923, 1.11, 1.963], [-11.539, -2.221, 1.963], [0.0, 4.442, 1.963], [-7.693, 4.442, 1.963], [-9.616, 1.11, 1.963], [-3.846, 4.442, 1.963], [-5.77, 1.11, 1.963], [-1.923, 1.11, 4.318], [-11.539, -2.221, 4.318], [0.0, 4.442, 4.318], [-7.693, 4.442, 4.318], [-9.616, 1.11, 4.318], [-3.846, 4.442, 4.318], [-5.77, 1.11, 4.318], [0.0, 2.221, 5.104], [-9.616, -1.11, 5.104], [-11.539, 2.221, 5.104], [-5.77, -1.11, 5.104], [-7.693, 2.221, 5.104], [-1.923, 5.552, 5.104], [-3.846, 2.221, 5.104], [-0.038, 2.2, 7.356], [-5.79, -1.114, 7.455], [-1.978, 5.517, 7.462], [-9.61, -1.218, 7.487], [-7.611, 2.202, 7.486], [-11.499, 2.055, 7.504], [-3.856, 2.26, 7.521], [-0.087, 6.688, 8.145], [-7.72, -0.022, 8.221], [-1.876, 3.313, 8.235], [-3.89, 0.014, 8.243], [-11.593, -0.205, 8.285], [-9.507, 3.209, 8.4], [-5.744, 3.407, 8.4], [-11.673, 3.306, 9.668], [-1.181, 3.2, 10.498], [-12.244, -0.741, 10.515], [-7.918, 0.217, 10.557], [-3.856, -0.085, 10.605], [-0.394, 0.342, 10.642], [-9.252, 2.395, 10.752], [-5.7, 3.956, 10.798], [-11.499, 1.38, 10.978], [-2.015, 5.293, 11.36], [-2.329, 1.406, 11.678], [-3.551, 3.462, 11.752], [-7.081, 2.243, 11.75], [-7.972, 4.627, 11.74], [-10.578, -2.336, 11.693], [-5.804, -0.428, 11.84], [-9.858, -0.111, 12.083], [-13.331, 0.78, 12.664], [-13.056, -2.104, 12.802], [-10.968, 2.436, 13.092], [-4.174, 0.65, 13.261], [-1.95, 4.615, 13.713], [-6.52, 1.36, 13.835], [-8.169, -0.41, 13.8], [-3.627, 2.849, 14.06], [-13.116, 2.665, 14.197], [-1.898, 0.299, 14.328], [-5.412, 4.769, 14.458], [-11.651, -0.394, 14.371], [-8.799, 2.658, 14.546], [-4.461, 0.38, 15.632], [-7.796, -1.872, 15.685], [-1.031, 2.409, 15.8], [-9.509, 0.232, 15.76], [-2.661, 4.726, 16.006], [-11.491, 2.22, 15.844], [-6.22, 2.59, 16.167], [-5.427, 4.964, 17.37], [-2.236, 0.612, 17.367], [-8.834, 2.436, 17.413], [-12.254, -0.204, 17.054], [-3.864, 2.757, 17.44], [-0.321, 5.47, 17.276], [-7.1, 0.364, 17.307], [-10.56, -2.21, 17.189], [-1.24, 3.148, 18.548], [-11.451, 2.187, 18.655], [-4.755, 0.567, 18.796], [-8.025, -1.831, 18.608], [-3.059, 5.094, 18.865], [-13.047, -2.274, 18.814], [-6.437, 2.722, 19.012], [-9.855, 0.058, 18.67], [-3.849, 2.743, 20.249], [-0.372, 5.297, 20.118], [-7.129, 0.295, 20.371], [-10.498, -2.3, 20.092], [-2.029, 0.791, 20.117], [-12.017, -0.003, 20.356], [-5.404, 4.93, 20.302], [-9.053, 2.12, 20.243]]}, "structure_relaxed_in_r2scan": {"lattice_angstrom": [[0.0, 6.662, 0.0], [-13.463, -3.331, 0.0], [6.829, 1.496, 37.782]], "species": ["Sn", "Pt", "Pt", "Pt", "Pt", "Pt", "Pt", "Si", "Sn", "Sn", "Si", "Si", "Si", "Pt", "Sn", "Si", "Pt", "Pt", "Pt", "Pt", "Pt", "Pt", "Si", "Pt", "Si", "Si", "Si", "Si", "Si", "Pt", "Pt", "Pt", "Si", "Pt", "Pt", "Si", "Pt", "Pt", "Si", "Si", "Si", "Si", "Si", "Si", "Si", "Si", "Si", "Si", "Si", "Si", "Si", "Si", "Si", "Si", "Si", "Si", "Si", "Si", "Si", "Si", "Si", "Si", "Si", "Si", "Si", "Si", "Si", "Si", "Si", "Si", "Si", "Si", "Si", "Si", "Si", "Si", "Si", "Si", "Si", "Si", "Si", "Si", "Si", "Si", "Si", "Si", "Si", "Si", "Si", "Si", "Si", "Si", "Si", "Si", "Si", "Si", "Si", "Si", "Si", "Si", "Si", "Si", "Si", "Si", "Si", "Si", "Si", "Si", "Si", "Si", "Si", "Si", "Si", "Si", "Si", "Si", "Si", "Si", "Si", "Si", "Si", "Si", "Pt", "Si", "Pt", "Si", "Si", "Si", "Pt", "Si", "Si", "Pt", "Pt", "Si", "Si", "Pt", "Si", "Pt", "Pt", "Pt", "Pt", "Pt", "Si", "Si", "Pt", "Si", "Pt", "Si", "Pt", "Sn", "Sn", "Sn", "Pt", "Pt", "Sn", "Pt", "Pt", "Pt", "Pt", "Pt", "Pt", "Pt", "Pt", "Sn", "Sn", "Sn", "Sn", "Pt", "Pt", "Pt", "Pt", "Pt", "Pt", "Pt", "Pt", "Pt", "Pt", "Pt", "Pt", "Sn", "Sn", "Sn", "Sn"], "cartesian_positions_angstrom": [[-1.865, 0.097, -15.86], [-9.726, 3.618, -16.065], [-8.158, 1.352, -16.113], [-5.906, -0.361, -15.908], [-4.479, 3.898, -15.817], [-13.512, 1.364, -15.76], [-11.584, -0.84, -15.546], [-0.351, 2.45, -14.721], [-7.279, 4.123, -15.098], [-10.39, 1.348, -14.613], [-7.418, 0.298, -14.209], [-10.186, -1.931, -14.075], [-3.532, 3.211, -13.799], [-5.914, 2.098, -14.113], [-4.214, -0.253, -13.74], [-13.074, 2.345, -13.709], [-1.901, 1.256, -13.191], [-1.33, 4.124, -13.192], [-12.462, -2.141, -13.129], [-8.379, -1.151, -12.732], [-5.664, 4.399, -12.407], [-11.2, 2.015, -12.192], [-6.807, 2.349, -11.934], [-4.222, 2.025, -11.791], [-10.382, -2.478, -11.535], [-0.663, 2.173, -11.282], [-9.592, 0.43, -11.329], [-1.873, -0.564, -11.517], [-6.745, -0.784, -10.927], [-8.813, 2.534, -10.694], [-2.179, 3.79, -10.584], [-11.728, -0.619, -10.684], [-13.243, 1.185, -11.104], [-13.148, -3.166, -10.592], [-4.083, -0.527, -10.601], [-4.614, 3.807, -10.289], [-6.274, 1.246, -9.904], [-8.793, -1.422, -9.95], [-9.492, 3.297, -8.369], [-7.73, 0.034, -8.26], [-1.89, 3.327, -8.275], [-11.536, -0.074, -8.332], [-3.737, -0.097, -8.297], [-5.68, 3.315, -8.236], [-13.396, 3.306, -8.253], [-7.611, 4.429, -7.492], [-9.644, 1.107, -7.48], [-11.442, -2.268, -7.478], [-1.859, 1.095, -7.497], [-13.422, 1.076, -7.469], [-5.627, 1.019, -7.466], [-3.752, 4.392, -7.382], [-7.693, 4.442, -5.104], [-3.846, 4.442, -5.104], [-5.77, 1.11, -5.104], [0.0, 4.442, -5.104], [-1.923, 1.11, -5.104], [-9.616, 1.11, -5.104], [-11.539, -2.221, -5.104], [-5.77, -1.11, -4.318], [-1.923, 5.552, -4.318], [-3.846, 2.221, -4.318], [-11.539, 2.221, -4.318], [0.0, 2.221, -4.318], [-7.693, 2.221, -4.318], [-9.616, -1.11, -4.318], [-5.77, -1.11, -1.963], [-1.923, 5.552, -1.963], [-3.846, 2.221, -1.963], [-11.539, 2.221, -1.963], [0.0, 2.221, -1.963], [-7.693, 2.221, -1.963], [-9.616, -1.11, -1.963], [-3.846, 0.0, -1.178], [0.0, 6.662, -1.178], [-1.923, 3.331, -1.178], [-9.616, 3.331, -1.178], [-11.539, 0.0, -1.178], [-5.77, 3.331, -1.178], [-7.693, 0.0, -1.178], [-3.846, 0.0, 1.178], [0.0, 6.662, 1.178], [-1.923, 3.331, 1.178], [-9.616, 3.331, 1.178], [-11.539, 0.0, 1.178], [-5.77, 3.331, 1.178], [-7.693, 0.0, 1.178], [-1.923, 1.11, 1.963], [-11.539, -2.221, 1.963], [0.0, 4.442, 1.963], [-7.693, 4.442, 1.963], [-9.616, 1.11, 1.963], [-3.846, 4.442, 1.963], [-5.77, 1.11, 1.963], [-1.923, 1.11, 4.318], [-11.539, -2.221, 4.318], [0.0, 4.442, 4.318], [-7.693, 4.442, 4.318], [-9.616, 1.11, 4.318], [-3.846, 4.442, 4.318], [-5.77, 1.11, 4.318], [0.0, 2.221, 5.104], [-9.616, -1.11, 5.104], [-11.539, 2.221, 5.104], [-5.77, -1.11, 5.104], [-7.693, 2.221, 5.104], [-1.923, 5.552, 5.104], [-3.846, 2.221, 5.104], [-0.023, 2.213, 7.363], [-5.786, -1.103, 7.459], [-1.979, 5.533, 7.468], [-9.616, -1.213, 7.496], [-7.632, 2.223, 7.488], [-11.489, 2.068, 7.476], [-3.86, 2.275, 7.529], [-0.026, 6.647, 8.004], [-7.72, -0.016, 8.202], [-1.871, 3.33, 8.23], [-3.881, 0.026, 8.241], [-11.573, -0.174, 8.273], [-9.534, 3.225, 8.387], [-5.761, 3.41, 8.406], [-11.795, 3.312, 9.658], [-1.21, 3.289, 10.497], [-12.267, -0.704, 10.49], [-7.832, 0.206, 10.526], [-3.791, -0.014, 10.595], [-0.284, 0.312, 10.966], [-9.32, 2.504, 10.726], [-5.707, 3.956, 10.797], [-11.543, 1.398, 11.0], [-2.009, 5.349, 11.439], [-2.298, 1.5, 11.678], [-3.571, 3.532, 11.785], [-7.131, 2.218, 11.732], [-7.922, 4.65, 11.724], [-10.6, -2.316, 11.707], [-5.753, -0.384, 11.814], [-9.778, -0.08, 11.898], [-13.359, 0.723, 12.701], [-12.739, -2.075, 12.924], [-10.919, 2.337, 13.121], [-4.156, 0.632, 13.292], [-1.919, 4.608, 13.796], [-6.571, 1.384, 13.836], [-8.201, -0.366, 13.712], [-3.606, 2.837, 14.057], [-13.082, 2.648, 14.198], [-1.837, 0.313, 14.208], [-5.323, 4.78, 14.531], [-11.75, -0.356, 14.68], [-8.806, 2.804, 14.562], [-4.589, 0.529, 15.596], [-7.758, -1.737, 15.597], [-1.261, 2.32, 15.922], [-9.405, 0.41, 15.655], [-2.752, 4.698, 16.025], [-11.555, 2.15, 15.916], [-6.393, 2.647, 16.23], [-5.496, 5.062, 17.378], [-2.477, 0.458, 17.407], [-8.938, 2.567, 17.574], [-12.59, -0.234, 17.29], [-4.076, 2.68, 17.528], [-0.387, 5.528, 17.237], [-7.227, 0.392, 17.437], [-10.855, -2.267, 17.284], [-1.54, 2.797, 18.729], [-11.448, 2.101, 18.802], [-4.8, 0.432, 19.068], [-7.915, -1.847, 18.839], [-3.18, 4.897, 18.91], [-13.069, -2.38, 19.065], [-6.525, 2.535, 19.147], [-9.878, -0.071, 18.494], [-3.932, 2.616, 20.463], [-0.511, 5.05, 19.933], [-7.131, 0.212, 20.723], [-10.352, -2.33, 20.198], [-2.152, 0.606, 20.19], [-11.958, -0.058, 20.367], [-5.495, 4.797, 20.396], [-9.04, 1.979, 20.31]]}}], "notes_on_the_results": {"notes": ["in its cell the two crystals have mixed, so the interface isn't abrupt: the barrier there is that of the mixed layer found, and not of the contact's own crystal and face, and the interface energy includes the heat of that reaction, as far as this thin cell and short search let it go", "the search could add or remove atoms at the chemical potentials given, as if from a reservoir, and the interface energy includes what that gained; had the two crystals been their only source, with pure elements left over, the same cells would give −1.20 J/m², or less if those elements reacted in turn"]}, "run_times": ["structure search with the learned potential PET-MAD, 4 runs (183 to 232 atoms): 767 to 1,163 s each on 16 vCPUs (AMD EPYC).", "r²SCAN relaxation in our DFT code (183 atoms): 1,077 s on 16 vCPUs (AMD EPYC).", "r²SCAN single point in our DFT code (183 atoms): 1,383 s on 16 vCPUs (AMD EPYC)."]}